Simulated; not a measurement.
{"formula": "YbCuSi", "space_group": "P6_3/mmc", "property": "orbital make-up of the electronic states", "method": {"name": "r²SCAN, with Löwdin's projections of the states", "program": "our DFT code", "known_error": "In our tests on 61 crystals, our DFT code and VASP agreed within 0.05 eV on a centre and 1 point on a share nine times in ten, but another choice of orbitals often changes a share by 10 to 60% of itself, and typically moves a centre by 0.1 eV, or by 0.3 for an early metal's d and 0.7 for a metal's p."}, "notes": ["Our DFT code projects the states on free atoms' orbitals, made orthogonal by Löwdin's method, and our own script averages over energy, so counts and shares are approximate.", "A shell's centre is the mean energy of the middle 80% of its filled states, over all its element's atoms, and its marks are the means around their 10% and 90% points. Its count includes its share of the bonds, so a formally empty shell has one too.", "Energies are from the Fermi level, and states are counted down to −12 eV, or −17 for Yb 5d and Si 3p. A shell may have gaps between its marks, so its centre is a mean and needn't be a level. Weight in a distant band can pull a mark far out, and the centre too.", "Densities of states are of both spins, and are converged to about 5%, except beside narrow peaks and in dips. Those at the Fermi level are averaged over about 0.1 eV, so beside a steep edge they take in its tail.", "The rest of the states lies in shells that aren't named, such as most elements' outer s, or in no orbital, as between the atoms. Most metals' empty p shells aren't projected on, so their neighbours' counts and shares take in part of that weight.", "The d shell of Yb is wide enough to take in part of the neighbours' states, so its weight in the filled states and at the Fermi level can be too high.", "These states are calculated without spin–orbit coupling, which would split Yb 4f.", "The remaining notes are on the crystal's structure and ground state.", "r²SCAN binds trivalent Yb too weakly, by about 0.6 eV for each Yb atom beyond its usual error, and divalent YbCl₂ by 0.4, in our tests against measurement. It also puts Yb's filled 4f levels too high, which narrows the gap of a compound of divalent Yb or closes it."], "caution": "The crystal's structure or ground state is in some doubt; see the notes after the results.", "structure": {"cell": {"a": 4.059, "c": 7.824}, "sites": [["Yb", "2a", 0, 0, 0], ["Cu", "2c", "1/3", "2/3", 0.25], ["Si", "2d", "1/3", "2/3", 0.75]], "relaxed_in": "r²SCAN", "starting_structure": "a measured one from the Crystallography Open Database"}, "values": {"filled_shells": {"Yb 5d": {"electrons_per_atom": 2.0, "centre_eV": -3.29, "lower_mark_eV": -8.1, "upper_mark_eV": -0.4}, "Yb 4f": {"electrons_per_atom": 13.5, "centre_eV": -0.8, "lower_mark_eV": -1.2, "upper_mark_eV": -0.4}, "Cu 3d": {"electrons_per_atom": 9.7, "centre_eV": -3.34, "lower_mark_eV": -4.1, "upper_mark_eV": -2.4}, "Si 3p": {"electrons_per_atom": 3.2, "centre_eV": -2.3, "lower_mark_eV": -4.7, "upper_mark_eV": -0.3}}, "states_at_the_fermi_level_per_eV_per_atom": 1.56, "mean_states_per_eV_per_atom_in_ranges_from_the_fermi_level": {"−1.5 to 0 eV": 3.54, "−0.3 to 0 eV": 1.6, "0 to 0.3 eV": 0.76, "0 to 1.5 eV": 0.45}, "shares_at_the_fermi_level_percent": {"Yb 4f": 77, "Si 3p": 11, "Yb 5d": 7, "Cu 3d": 3, "the rest": 2}, "states_at_the_fermi_level_per_eV_per_atom_of_its_element": {"Yb 5d": 0.33, "Yb 4f": 3.62, "Cu 3d": 0.13, "Si 3p": 0.52}}, "ground_state": {"method": "r²SCAN", "program": "our DFT code", "energy_above_hull_meV_per_atom": 0, "magnetic_order": "antiferromagnetic", "kind_of_order_is_decided_in_this_method": false}, "notes_on_the_results": {"notes": ["Within 1.5 eV of the Fermi level the density of states, per eV and atom and averaged over about 0.1 eV, is highest (12.15) at −0.90 eV. It stays above half of that from −1.03 to −0.78 eV. Within 1.5 eV of the Fermi level it is lowest (0.17) at +0.55 eV.", "The remaining notes are on the crystal's structure and ground state.", "Its volume ends 6% larger and its cell's c ends 9% longer than in the measured structure from which it began, which is beyond the usual error.", "Learned potentials relaxed some other structures of this formula and put them higher, and DFT didn't calculate them, so one may still be lower.", "The magnetic order is undecided, since the lowest states are too close to rank with confidence. DFT often gives a metal weak moments that the real one lacks, so this one's may not be real.", "Spin–orbit coupling takes the ground state's density of states at the Fermi level from 1.56 to 2.17 per eV per atom. So large a change may come from a sharp peak, and is then unreliable.", "Spin–orbit coupling takes the ground state's largest spin moment from 0.41 to 0.26 μB."]}, "run_times": {"this_property": ["Our DFT code, r²SCAN single point with density of states (12 atoms, 300 k-points, 1,805-point k-mesh for the density of states, spin-polarised): 56 s on 16 vCPUs (AMD EPYC)."]}}